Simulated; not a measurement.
{"formula": "HgZnS2", "space_group": "Pmn2_1", "property": "point defect", "of": {"defect": "Hg on Zn's site"}, "method": {"name": "r²SCAN supercell at one k-point, searched from several starting structures in PBEsol, corrected for its size, and set against HSE06's band edges", "program": "VASP 6.6.1, with our DFT code for the band edges and the permittivity, and pydefect 0.10.1 for the correction"}, "notes": ["Charges from +2 to −2 were calculated, in a supercell of 48 atoms whose images lie 9.6 Å apart. There, at one mean-value k-point, away from Γ, VASP relaxed 17 defect structures with PBEsol, and then, with r²SCAN, the best at each charge that the defect held. A relaxation stops, often at its first step in the second functional, once it is predicted to gain under 4 meV more in the first or 8 meV in the second, and that gain is counted. One that runs out of steps may have up to 50 meV left. The size correction (after Kumagai and Oba) uses a static permittivity of 12.1 to 14.9 by axis.", "An electron that might trap itself beside it wasn't sought. Only the nearest neighbours are listed, so longer bonds may be left out."], "caution": "Some of these results are doubtful; see the notes after them.", "values": {"host_band_gap_eV": 1.49, "stable_charges": [0], "transition_levels": [], "formation_energy_with_fermi_level_at_valence_band_top_eV": {"0": 0.09}, "formation_energy_with_fermi_level_in_mid_gap_eV": 0.09, "growth_for_these_energies": {"favours_the_defect": "most", "chemical_potentials_from_elements_at_0_K_eV": {"Hg": 0.0, "Zn": -1.48}, "in_equilibrium_with": ["the phases into which the crystal would decompose, in its place", "solid HgS from the Materials Project", "solid ZnS from the Materials Project"]}}, "structure": {"cell": {"a": 3.957, "b": 7.012, "c": 6.495}, "sites": [["Hg", "2a", 0, 0.1002, 0], ["Zn", "2a", 0, 0.4212, 0.4962], ["S", "2a", 0, 0.1066, 0.6062], ["S", "2a", 0, 0.4409, 0.1331]], "relaxed_in": "r²SCAN", "starting_structure": "a calculated one from the Alexandria database"}, "ground_state": {"method": "r²SCAN", "program": "our DFT code", "energy_above_hull_meV_per_atom": 39, "magnetic_order": "none"}, "notes_on_the_results": {"notes": ["Aligned by the mean electrostatic potential, HSE06's valence-band top lies 0.37 eV below r²SCAN's, and its conduction-band bottom 0.24 eV above r²SCAN's, whose gap is 0.89 eV with the supercell's settings. These values leave out spin–orbit coupling, which hardly changes the ground state's gap. Unless it is said below, a deep level stays put while those edges move, so its depth changes by that edge's shift.", "The defect is neutral at every Fermi level, with no level in the gap.", "At a charge of 0, it has 4 S at 2.53 to 2.58 Å, where Zn had 4 S at 2.32 to 2.37 Å.", "These energies put the crystal 39 meV per atom above its competing phases of other formulas, so it is taken as level with them, which narrows the chemical potentials' range or fixes them.", "With the Fermi level at the valence-band top, the formation energy is 1.35 eV at a charge of +2. By these runs that charge is never stable, and in a larger cell the defect may not keep it.", "The remaining notes are on the crystal's structure and ground state.", "Another structure of this formula, one built by analogy in space group P-4m2, lies 5 meV per atom below the crystal.", "Without spin–orbit coupling, a narrow gap in r²SCAN of a compound of Sb, Te, Hg or Tl can be too wide as well as too narrow."], "on_the_method": {"known_error": "This sort of defect wasn't checked systematically, but donors' levels deeper than 0.1 eV were 0.4 eV from measured ones on average, and anion vacancies' 0.6 eV; formation energies were 0.5 eV off for Schottky and Frenkel pairs, nearly all in halides, and a like calculation of neutral oxygen vacancies was 0.8 eV off."}}, "run_times": {"this_property": ["Our DFT code, r²SCAN single point (8 atoms, 54 k-points): 9 s on 4 vCPUs (Intel Xeon).", "Our DFT code, HSE06 single point (8 atoms, 108 k-points): 96 s on 16 vCPUs (Intel Xeon).", "Our DFT code, r²SCAN single point with band energies (8 atoms, 108 k-points, bands at 4 k-points): 12 s on 4 vCPUs (Intel Xeon).", "Our DFT code, r²SCAN DFPT Γ-point phonons, permittivity and Born charges with their ground state (8 atoms, 128 k-points, further k-points of its own for the field's response): 47 s on 16 vCPUs (Intel Xeon).", "pydefect, finite-size charge corrections, 14 runs: 2 s each on 4 vCPUs, summing to 28 s.", "Its runs, timed or not, include those on the perfect crystal, and any on an element, but not those behind its hull of competing phases."]}}